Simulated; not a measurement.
{"formula": "MnInSnCl5", "space_group": "C2/c", "property": "band gap", "method": {"name": "HSE06, without phonons or spin–orbit coupling, but for the values that name the coupling", "program": "dft", "known_error": "We have no test on such magnets, and in our tests on 44 magnetic insulators of 3d metals HSE06 missed the measured gap by 0.7 eV on average."}, "notes": ["HSE06's band edges were sought on its k-mesh, at points where the ground state's bands lie at or near their edges, and where its own levels pointed to a narrower gap. So a place that symmetry doesn't fix is usually taken from those bands, and is only rough.", "Excitations within a partly filled d shell can absorb light far below this gap.", "That is with the moments along c, and is only an estimate, since a magnet's band edges may be other states in the two methods.", "Coordinates of k are in the reciprocal axes of the conventional cell.", "The remaining notes are on the crystal's structure and ground state.", "r²SCAN+U+rVV10 can choose the wrong magnetic order, or give one to a crystal that really has none."], "values": {"band_gap_eV": 3.78, "gap_type": "indirect", "valence_top_at": "near k = (0.19, 1, 0.09)", "conduction_bottom_at": "zone-boundary point k = (0.5, 0.5, −0.5)", "least_direct_gap_eV": 4.01, "least_direct_gap_at": "near k = (0.34, 0.48, −0.21)", "band_gap_with_spin_orbit_eV": 3.74, "sizes_of_the_largest_moments_within_atomic_spheres_μB": {"Mn": 4.35}}, "structure": {"cell": {"a": 8.862, "b": 12.23, "c": 9.625, "beta": 112.7}, "sites": [["Mn", "4e", 0, 0.3196, 0.25], ["In", "4e", 0, 0.6528, 0.25], ["Sn", "4a", 0, 0, 0], ["Cl", "4e", 0, 0.8922, 0.25], ["Cl", "8f", 0.131, 0.2089, 0.1274], ["Cl", "8f", 0.178, 0.4252, 0.4558]], "relaxed_in": "r²SCAN+U+rVV10 (U = 1.7 eV on Mn)", "starting_structure": "a calculated one from the Alexandria database"}, "ground_state": {"method": "r²SCAN+U+rVV10", "program": "dft", "energy_above_hull_meV_per_atom": 107, "band_gap_eV": 3.18, "band_gap_with_spin_orbit_eV": 3.14, "magnetic_order": "antiferromagnetic"}, "notes_on_the_results": {"notes": ["The gap with spin–orbit coupling is HSE06's, less the 0.04 eV that the coupling takes from the gap in r²SCAN+U+rVV10 on this structure."]}, "run_times": {"this_property": ["HSE06 single point with band energies (16 atoms, 18 k-points, bands at 6 k-points, spin-polarised): 2.4 min on 16 vCPUs (Intel Xeon)."]}}